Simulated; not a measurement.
{"formula": "Y4Ge2N", "space_group": "I4/mmm", "property": "relaxed structure and formation energy", "method": {"name": "r²SCAN", "program": "dft", "known_error": "On alloys and other crystals with few anions or none in our tests, it missed measured formation enthalpies by 0.05 eV per atom and volumes by 1.5% on average. Its competing phases and elements may have used one too. Put on one zero, their energies agreed within 0.13 meV per atom in nine of ten, but about one magnetic run in fifty ended in another state."}, "notes": ["A learned potential took the relaxation's first steps, and DFT finished it. No distortion of lower symmetry was looked for, except any that an order of spins or orbitals brings, so the crystal may be unstable against one.", "The hull is built from a list of measured and predicted phases of these elements, in the same method. Most of those were relaxed by a learned potential and then loosely by DFT, which in a few left the potential's cell as it was.", "In our tests the cohesive energies of 22 transition metals missed by 0.4 eV per atom on average, and a compound carries its elements' errors in proportion.", "The states at the Fermi level are averaged over about 0.1 eV.", "A label such as Y1 counts that element's sites, in the structure's order.", "The formation energy is relative to hcp Y (ferromagnetic in r²SCAN, unlike the real metal; the moments lower it by about 40 meV per atom), diamond Ge and N₂ molecules.", "Our list of phases has no other structure of this formula, so none was compared."], "values": {"formation_energy_eV_per_atom": -1.151, "energy_above_hull_meV_per_atom": 100, "cohesive_energy_eV_per_atom": 5.3, "band_gap_eV": 0.0, "states_at_fermi_level_per_eV_per_atom": 0.7, "unenhanced_sommerfeld_coefficient_mJ_per_K2_per_mol_of_atoms": 1.65, "density_g_per_cm3": 5.35, "volume_Å3_per_atom": 22.82, "magnetic_order": "none", "dimensions_of_bonding": 3, "is_polar": false, "nearest_neighbours_Å": {"Y–N": 2.29, "Y–Ge": 2.93}, "neighbours": {"Y1": "2 N at 2.29 Å (180° apart), 4 Ge at 3.11 Å and 8 Y (4 at 3.24 and 4 at 3.45 Å)", "Y2": "1 N at 2.59 Å, 5 Ge (1 at 2.93 and 4 at 3.27 Å) and 4 Y at 3.45 Å", "Ge": "9 Y (1 at 2.93, 4 at 3.11 and 4 at 3.27 Å)", "N": "6 Y (4 at 2.29 and 2 at 2.59 Å) [NY₆ octahedron, uneven bonds]"}, "lowest_mixture_of_other_formulas": [{"formula": "Y5Ge3", "space_group": "P6_3/mcm", "share_of_atoms": 0.381, "formation_energy_eV_per_atom": -0.927, "structure_is_from": "the Materials Project"}, {"formula": "Y4Ge3", "space_group": "I-43d", "share_of_atoms": 0.333, "formation_energy_eV_per_atom": -1.013, "structure_is_by_analogy": true}, {"formula": "YN", "space_group": "Fm-3m", "share_of_atoms": 0.286, "formation_energy_eV_per_atom": -1.959, "structure_is_from": "the Materials Project"}], "energy_above_that_mixture_meV_per_atom": 100}, "structure": {"cell": {"a": 4.577, "c": 15.252}, "sites": [["Y", "4c", 0, 0.5, 0], ["Y", "4e", 0, 0, 0.1696], ["Ge", "4e", 0, 0, 0.3617], ["N", "2a", 0, 0, 0]], "relaxed_in": "r²SCAN", "before_relaxation": {"source": "a calculated one from the Alexandria database", "space_group": "I4/mmm", "cell": {"a": 4.603, "c": 15.3}, "sites": [["Y", "4c", 0, 0.5, 0], ["Y", "4e", 0, 0, 0.1692], ["Ge", "4e", 0, 0, 0.3619], ["N", "2a", 0, 0, 0]]}}, "notes_on_the_results": {"notes": ["No lower state came from starting with parallel or opposed spins. The first, coarse run had moments, which died in the relaxation."]}, "run_times": {"relaxation_and_ground_state": ["The learned potential PET-MAD, first guess at the structure, which DFT may not use (7 atoms): 10 s on 4 vCPUs (Intel Xeon).", "r²SCAN single point, 11 runs: from 6 s (7 atoms, 243 k-points, light settings) to 35 s (14 atoms, 128 k-points, spin-polarised, light settings) on 4 vCPUs, summing to 2.8 min.", "r²SCAN single point (14 atoms, 128 k-points, spin-polarised, light settings): 13 s on 16 vCPUs (Intel Xeon).", "r²SCAN relaxation, 2 runs (7 atoms, 243 k-points, spin-polarised, 6 steps): 21 to 36 s each on 4 vCPUs.", "r²SCAN single point with band energies (7 atoms, 288 k-points, bands at 128 k-points): 11 s on 4 vCPUs (AMD EPYC).", "Together these used 20 vCPU-minutes."]}}